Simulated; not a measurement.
{"formula": "Hf6IrN4", "space_group": "Cmcm", "property": "relaxed structure and formation energy", "method": {"name": "r²SCAN", "program": "dft", "known_error": "On compounds other than oxides and halides in our tests, it missed measured formation enthalpies by 0.06 eV per atom and volumes by 1.6% on average. Its competing phases and elements may have used any of our builds. Put on one zero, their energies agreed within 0.13 meV per atom in nine of ten, but about one magnetic run in fifty ended in another state."}, "notes": ["A learned potential took the relaxation's first steps, and DFT finished it. No distortion of lower symmetry was looked for, except any that an order of spins or orbitals brings, so the crystal may be unstable against one.", "The values with spin–orbit coupling rest on a further run, with no atom moved. All the others leave it out.", "The hull is built from a list of measured and predicted phases of these elements, in the same method. Most of those were relaxed by a learned potential and then loosely by DFT, which in a few left the potential's cell as it was.", "In our tests the cohesive energies of 22 transition metals missed by 0.4 eV per atom on average, and a compound carries its elements' errors in proportion.", "The states at the Fermi level are averaged over about 0.1 eV.", "A label such as Hf1 counts that element's sites, in the structure's order.", "The formation energy is relative to hcp Hf, fcc Ir and N₂ molecules.", "Our list of phases has no other structure of this formula, so none was compared."], "values": {"formation_energy_eV_per_atom": -1.609, "energy_above_hull_meV_per_atom": 33, "cohesive_energy_eV_per_atom": 7.47, "band_gap_eV": 0.0, "states_at_fermi_level_per_eV_per_atom": 0.33, "unenhanced_sommerfeld_coefficient_mJ_per_K2_per_mol_of_atoms": 0.78, "density_g_per_cm3": 14.47, "volume_Å3_per_atom": 13.76, "magnetic_order": "none", "formation_energy_with_spin_orbit_eV_per_atom": -1.608, "band_gap_with_spin_orbit_eV": 0.0, "states_at_fermi_level_with_spin_orbit_per_eV_per_atom": 0.33, "dimensions_of_bonding": 3, "is_polar": false, "nearest_neighbours_Å": {"Hf–N": 2.21, "Hf–Ir": 2.63}, "neighbours": {"Hf1": "6 N (2 at 2.27 and 4 at 2.31 Å) and 12 Hf at 3.09 to 3.30 Å [HfN₆ octahedron]", "Hf2": "2 N at 2.31 Å (150° apart), 3 Ir (2 at 2.63 and 1 at 3.41 Å) and 10 Hf (4 at 3.12, 2 at 3.25 and 4 at 3.41 Å)", "Hf3": "5 N (1 at 2.24, 2 at 2.26 and 2 at 2.32 Å), 1 Ir at 3.13 Å and 12 Hf at 3.16 to 3.41 Å", "Hf4": "3 N (1 at 2.21 and 2 at 2.28 Å), 2 Ir at 2.68 Å and 10 Hf at 3.09 to 3.34 Å", "Ir": "9 Hf (6 at 2.63 to 2.68 and 3 at 3.13 to 3.41 Å) and 2 Ir at 3.25 Å", "N1 and N2": "6 Hf at 2.21 to 2.32 Å"}, "lowest_mixture_of_other_formulas": [{"formula": "HfN", "space_group": "P6_3/mmc", "share_of_atoms": 0.455, "formation_energy_eV_per_atom": -1.918, "structure_is_from": "OQMD"}, {"formula": "Hf4Ir2N", "space_group": "Fd-3m", "share_of_atoms": 0.318, "formation_energy_eV_per_atom": -1.274, "structure_is_by_analogy": true}, {"formula": "Hf3N2", "space_group": "R-3m", "share_of_atoms": 0.227, "formation_energy_eV_per_atom": -1.608, "structure_is_from": "the Materials Project"}], "energy_above_that_mixture_meV_per_atom": 33}, "structure": {"cell": {"a": 3.25, "b": 10.948, "c": 17.02}, "sites": [["Hf", "4a", 0, 0, 0], ["Hf", "4c", 0, 0.149, 0.25], ["Hf", "8f", 0, 0.2744, 0.5809], ["Hf", "8f", 0, 0.459, 0.1518], ["Ir", "4c", 0, 0.8374, 0.25], ["N", "8f", 0, 0.095, 0.1185], ["N", "8f", 0, 0.3618, 0.038]], "relaxed_in": "r²SCAN", "before_relaxation": {"source": "a calculated one from the Alexandria database", "space_group": "Cmcm", "cell": {"a": 3.269, "b": 10.967, "c": 17.067}, "sites": [["Hf", "4a", 0, 0, 0], ["Hf", "4c", 0, 0.1504, 0.25], ["Hf", "8f", 0, 0.2749, 0.5804], ["Hf", "8f", 0, 0.4593, 0.151], ["Ir", "4c", 0, 0.8388, 0.25], ["N", "8f", 0, 0.0951, 0.1191], ["N", "8f", 0, 0.3616, 0.0383]]}}, "notes_on_the_results": {"notes": ["Through its 2 to 6 N, each Hf shares edges with 0 to 12 Hf, and corners with 6 to 10 Hf (Hf–N–Hf 86 to 178°). That count leaves out Ir.", "The HfN in the mixture lies 39 meV per atom below a measured form, which is in space group Fm-3m (COD 1539063).", "The relaxed crystal is itself among the listed phases, one from Alexandria.", "No lower state came from starting with parallel or opposed spins."]}, "run_times": {"relaxation_and_ground_state": ["The learned potential PET-MAD, first guess at the structure, which DFT may not use (22 atoms): 12 s on 4 vCPUs (Intel Xeon).", "r²SCAN single point (22 atoms, 40 k-points, spin-polarised): 47 s on 4 vCPUs (Intel Xeon).", "r²SCAN single point, 9 runs: from 8 s (22 atoms, 160 k-points, light settings) to 3.1 min (44 atoms, 80 k-points, spin-polarised, light settings) on 16 vCPUs, summing to 9.6 min.", "r²SCAN relaxation (22 atoms, 160 k-points, 5 steps): 52 s on 16 vCPUs (Intel Xeon).", "r²SCAN single point with band energies (22 atoms, 160 k-points, bands at 143 k-points): 1.9 min on 16 vCPUs (Intel Xeon).", "r²SCAN single point with density of states (22 atoms, 96 k-points, 768-point k-mesh for the density of states): 46 s on 16 vCPUs (Intel Xeon).", "r²SCAN+SOC single point with density of states (22 atoms, 96 k-points, 768-point k-mesh for the density of states): 3.4 min on 16 vCPUs (Intel Xeon).", "Together these used 4.4 vCPU-hours."]}}